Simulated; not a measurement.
{"series": "XPS lines: the O vacancy in a stack of SiO₂ on the polar faces of GaN, by its depth at interface 1, the Ga face, (0001), of GaN under SiO₂", "what_changes": "its depth. The atom with the hole differs too, as each member says", "about": "These values are gathered from the members' own records, and the series may have further members that aren't given here. A pair of members is compared in the methods that have both. The methods disagree on it if two put it in opposite orders, each by more than any stated margin, and it's otherwise too close to tell if one is within that margin. Signs are counted likewise. A percentage is null where the mean size is within the margin. Agreement between methods doesn't show that they're right.", "quantities": [{"quantity": "the change that the defect makes in an atom's Ga 2p binding energy, in eV, with the defect in charge 0", "methods_and_checks": ["XPS binding energies by ΔSCF in VASP 6.6.1, with plane waves to 420 eV and PAW potentials, in the screened hybrid HSE06, the meta-GGA r²SCAN and the GGA PBEsol, each self-consistent. A binding energy is the total energy with one core electron taken from one atom, less the ground state's, with the atoms held. The valence electrons relax about the hole. The hole is spherical and has no spin, and the other core electrons are frozen, so there are no multiplets, spin–orbit splittings, satellites or widths. The structures were relaxed beforehand in our DFT code's HSE06. The runs have the one k-point (¼, ¼, ¼). The electron leaves the cell, and the hole's periodic images are removed by this study's own solution of Komsa and Pasquarello's model, with the layers' calculated optical permittivities. That leaves a lone hole at its nearest interface, with the thick layer on each side going on for ever, and with any layer of under 8.5 Å between them as it is. No layer has free carriers. The defect has the lowest form that a search found near its site, from starts that were built by rule or proposed by learned potentials. It's named as it was built, and its bonds show what it became. Only a few of the added and near atoms have a hole. Most near ones were picked for a bond to an added atom or for the largest change of their potential in our DFT code, so they aren't typical. Each charge has the spin that a search for lower electronic states found in our DFT code, and keeps it with the hole. Of the charges that stayed at the defect, those given are up to three that HSE06 has lowest as the Fermi level crosses the gap of GaN, with the one at its top, and the neutral one of a bare O vacancy. None under −4 was tried, and those over +4 only for some impurities and added protons. The defect's own images are removed by that model too, with static permittivities, and its cell is lined up with the clean stack at the far atoms. Each binding energy is calculated as a difference from the same line in a gas. A shift uses no measured value. The valence edge of GaN is its bulk's, at the layer's middle in the clean stack, in each functional's own bands, and a crystal's includes spin–orbit coupling. Its distance from this cell's last filled level is our DFT code's, with r²SCAN's for PBEsol. A measurement from the Fermi level is higher by that level's height over the edge. Against measurements, this study's HSE06 values (r²SCAN's at metals) were off on average by 0.32 eV (28.4%) in 55 shifts of atoms at interfaces or defects (with the right sign in 50 of the 51 of 0.3 eV or more), 0.33 eV (12.1%) in 16 shifts between layers (with the right sign in 16 of the 16 of 0.3 eV or more) and 0.42 eV (42% of a typical shift of 1 eV) in 38 lines counted from another element's or from a metal's Fermi level. Our marks are 25% with nine right signs in ten for each of the first two groups, and 0.5 eV for the third. By those, the first misses. Without GeO₂'s values, whose miss led us to change Ge's PAW file, the first group was 0.29 eV (26.6%) off, and the first misses. 49 more measured values have no calculated one. A measured peak's assignment to a bonding is itself often inferred, and some were measured on another shell, as Ga's and Ge's 3d. Of the shifts in the first two groups, Ga's 6 were 0.39 eV (55%) off, too small. As a test of the frozen core, HSE06's shifts between gas molecules were set against all-electron ΔSCF in PySCF: Ga 2p was, on average over 2 shifts, 0.08 eV (5%) too large. Each value is one atom's, in one small model, and atoms of one bonding differ by a few tenths of an eV in a glass. The core is frozen but for the hole."], "members": [{"member": "a vacancy of O (built at O153), 0.7 Å into the amorphous SiO₂ from interface 1: Ga150, 1.8 Å from the defect's centre, with bonds to three N and one Si", "HSE06": -0.88, "r²SCAN": -0.86, "PBEsol": -0.8}, {"member": "a vacancy of O (built at O241), 1.2 Å into the amorphous SiO₂ from interface 1: Ga147, 1.6 Å from the defect's centre, with bonds to three N and one Si", "HSE06": -0.16, "r²SCAN": -0.18, "PBEsol": -0.16}], "agreement": {"margin": 0.1, "all methods": {"on_each_member's_sign": {"agree": 2, "disagree": 0}, "on_each_pair's_order": {"agree": 1, "disagree": 0}}, "r²SCAN against HSE06": {"on_each_member's_sign": {"agree": 2, "disagree": 0}, "on_each_pair's_order": {"agree": 1, "disagree": 0}, "mean_difference": 0.0, "mean_absolute_difference_as_percent_of_the_mean_size": 3.8, "mean_absolute_difference_in_changes_between_members_as_percent_of_their_mean_size": 5.6}, "PBEsol against HSE06": {"on_each_member's_sign": {"agree": 2, "disagree": 0}, "on_each_pair's_order": {"agree": 1, "disagree": 0}, "mean_difference": 0.04, "mean_absolute_difference_as_percent_of_the_mean_size": 7.7, "mean_absolute_difference_in_changes_between_members_as_percent_of_their_mean_size": 11.1}}}, {"quantity": "the change that the defect makes in an atom's Ga 2p binding energy, in eV, with the defect in charge +2", "methods_and_checks": ["XPS binding energies by ΔSCF in VASP 6.6.1, with plane waves to 420 eV and PAW potentials, in the screened hybrid HSE06, the meta-GGA r²SCAN and the GGA PBEsol, each self-consistent. A binding energy is the total energy with one core electron taken from one atom, less the ground state's, with the atoms held. The valence electrons relax about the hole. The hole is spherical and has no spin, and the other core electrons are frozen, so there are no multiplets, spin–orbit splittings, satellites or widths. The structures were relaxed beforehand in our DFT code's HSE06. The runs have the one k-point (¼, ¼, ¼). The electron leaves the cell, and the hole's periodic images are removed by this study's own solution of Komsa and Pasquarello's model, with the layers' calculated optical permittivities. That leaves a lone hole at its nearest interface, with the thick layer on each side going on for ever, and with any layer of under 8.5 Å between them as it is. No layer has free carriers. The defect has the lowest form that a search found near its site, from starts that were built by rule or proposed by learned potentials. It's named as it was built, and its bonds show what it became. Only a few of the added and near atoms have a hole. Most near ones were picked for a bond to an added atom or for the largest change of their potential in our DFT code, so they aren't typical. Each charge has the spin that a search for lower electronic states found in our DFT code, and keeps it with the hole. Of the charges that stayed at the defect, those given are up to three that HSE06 has lowest as the Fermi level crosses the gap of GaN, with the one at its top, and the neutral one of a bare O vacancy. None under −4 was tried, and those over +4 only for some impurities and added protons. The defect's own images are removed by that model too, with static permittivities, and its cell is lined up with the clean stack at the far atoms. Each binding energy is calculated as a difference from the same line in a gas. A shift uses no measured value. The valence edge of GaN is its bulk's, at the layer's middle in the clean stack, in each functional's own bands, and a crystal's includes spin–orbit coupling. Its distance from this cell's last filled level is our DFT code's, with r²SCAN's for PBEsol. A measurement from the Fermi level is higher by that level's height over the edge. Against measurements, this study's HSE06 values (r²SCAN's at metals) were off on average by 0.32 eV (28.4%) in 55 shifts of atoms at interfaces or defects (with the right sign in 50 of the 51 of 0.3 eV or more), 0.33 eV (12.1%) in 16 shifts between layers (with the right sign in 16 of the 16 of 0.3 eV or more) and 0.42 eV (42% of a typical shift of 1 eV) in 38 lines counted from another element's or from a metal's Fermi level. Our marks are 25% with nine right signs in ten for each of the first two groups, and 0.5 eV for the third. By those, the first misses. Without GeO₂'s values, whose miss led us to change Ge's PAW file, the first group was 0.29 eV (26.6%) off, and the first misses. 49 more measured values have no calculated one. A measured peak's assignment to a bonding is itself often inferred, and some were measured on another shell, as Ga's and Ge's 3d. Of the shifts in the first two groups, Ga's 6 were 0.39 eV (55%) off, too small. As a test of the frozen core, HSE06's shifts between gas molecules were set against all-electron ΔSCF in PySCF: Ga 2p was, on average over 2 shifts, 0.08 eV (5%) too large. Each value is one atom's, in one small model, and atoms of one bonding differ by a few tenths of an eV in a glass. The core is frozen but for the hole."], "members": [{"member": "a vacancy of O (built at O153), 0.7 Å into the amorphous SiO₂ from interface 1: Ga150, 2.3 Å from the defect's centre, with bonds to three N", "HSE06": 1.4, "r²SCAN": 1.33, "PBEsol": 1.26}, {"member": "a vacancy of O (built at O241), 1.2 Å into the amorphous SiO₂ from interface 1: Ga147, 2.3 Å from the defect's centre, with bonds to three N", "note": "With the defect in charge +2, Si204 lies 1.3 Å from its own site in the clean stack.", "HSE06": 1.73, "r²SCAN": 1.65, "PBEsol": 1.54}], "agreement": {"margin": 0.1, "all methods": {"on_each_member's_sign": {"agree": 2, "disagree": 0}, "on_each_pair's_order": {"agree": 1, "disagree": 0}}, "r²SCAN against HSE06": {"on_each_member's_sign": {"agree": 2, "disagree": 0}, "on_each_pair's_order": {"agree": 1, "disagree": 0}, "mean_difference": -0.075, "mean_absolute_difference_as_percent_of_the_mean_size": 4.8, "mean_absolute_difference_in_changes_between_members_as_percent_of_their_mean_size": 3.0}, "PBEsol against HSE06": {"on_each_member's_sign": {"agree": 2, "disagree": 0}, "on_each_pair's_order": {"agree": 1, "disagree": 0}, "mean_difference": -0.165, "mean_absolute_difference_as_percent_of_the_mean_size": 10.5, "mean_absolute_difference_in_changes_between_members_as_percent_of_their_mean_size": 15.2}}}, {"quantity": "the change that the defect makes in an atom's O 1s binding energy, in eV, with the defect in charge 0", "methods_and_checks": ["XPS binding energies by ΔSCF in VASP 6.6.1, with plane waves to 420 eV and PAW potentials, in the screened hybrid HSE06, the meta-GGA r²SCAN and the GGA PBEsol, each self-consistent. A binding energy is the total energy with one core electron taken from one atom, less the ground state's, with the atoms held. The valence electrons relax about the hole. The hole is spherical and has no spin, and the other core electrons are frozen, so there are no multiplets, spin–orbit splittings, satellites or widths. The structures were relaxed beforehand in our DFT code's HSE06. The runs have the one k-point (¼, ¼, ¼). The electron leaves the cell, and the hole's periodic images are removed by this study's own solution of Komsa and Pasquarello's model, with the layers' calculated optical permittivities. That leaves a lone hole at its nearest interface, with the thick layer on each side going on for ever, and with any layer of under 8.5 Å between them as it is. No layer has free carriers. The defect has the lowest form that a search found near its site, from starts that were built by rule or proposed by learned potentials. It's named as it was built, and its bonds show what it became. Only a few of the added and near atoms have a hole. Most near ones were picked for a bond to an added atom or for the largest change of their potential in our DFT code, so they aren't typical. Each charge has the spin that a search for lower electronic states found in our DFT code, and keeps it with the hole. Of the charges that stayed at the defect, those given are up to three that HSE06 has lowest as the Fermi level crosses the gap of GaN, with the one at its top, and the neutral one of a bare O vacancy. None under −4 was tried, and those over +4 only for some impurities and added protons. The defect's own images are removed by that model too, with static permittivities, and its cell is lined up with the clean stack at the far atoms. Each binding energy is calculated as a difference from the same line in a gas, and put on an absolute scale by the measured O 1s at 539.9 eV in H₂O (as given in Huang, J. Chem. Theory Comput., 20, 7990, 2024). A shift uses no measured value. The valence edge of GaN is its bulk's, at the layer's middle in the clean stack, in each functional's own bands, and a crystal's includes spin–orbit coupling. Its distance from this cell's last filled level is our DFT code's, with r²SCAN's for PBEsol. A measurement from the Fermi level is higher by that level's height over the edge. Against measurements, this study's HSE06 values (r²SCAN's at metals) were off on average by 0.32 eV (28.4%) in 55 shifts of atoms at interfaces or defects (with the right sign in 50 of the 51 of 0.3 eV or more), 0.33 eV (12.1%) in 16 shifts between layers (with the right sign in 16 of the 16 of 0.3 eV or more) and 0.42 eV (42% of a typical shift of 1 eV) in 38 lines counted from another element's or from a metal's Fermi level. Our marks are 25% with nine right signs in ten for each of the first two groups, and 0.5 eV for the third. By those, the first misses. Without GeO₂'s values, whose miss led us to change Ge's PAW file, the first group was 0.29 eV (26.6%) off, and the first misses. 49 more measured values have no calculated one. A measured peak's assignment to a bonding is itself often inferred, and some were measured on another shell, as Ga's and Ge's 3d. Of the shifts in the first two groups, O's 12 were 0.50 eV (32.1%) off. As a test of the frozen core, HSE06's shifts between gas molecules were set against all-electron ΔSCF in PySCF: O 1s was, on average over 15 shifts, 0.02 eV (1%) off. Each value is one atom's, in one small model, and atoms of one bonding differ by a few tenths of an eV in a glass. The core is frozen but for the hole."], "members": [{"member": "a vacancy of O (built at O153), 0.7 Å into the amorphous SiO₂ from interface 1: O228, 2.3 Å from the defect's centre, with bonds to two Si", "HSE06": -0.24, "r²SCAN": -0.23, "PBEsol": -0.22}, {"member": "a vacancy of O (built at O153), 0.7 Å into the amorphous SiO₂ from interface 1: O238, 2.7 Å from the defect's centre, with bonds to one Ga and one Si", "HSE06": -0.32, "r²SCAN": -0.29, "PBEsol": -0.25}, {"member": "a vacancy of O (built at O241), 1.2 Å into the amorphous SiO₂ from interface 1: O245, 4.8 Å from the defect's centre, with bonds to two Si", "HSE06": 0.04, "r²SCAN": 0.05, "PBEsol": 0.05}, {"member": "a vacancy of O (built at O263), 2.5 Å into the amorphous SiO₂ from interface 1: O245, 2.2 Å from the defect's centre, with bonds to two Si", "HSE06": -0.15, "r²SCAN": -0.14, "PBEsol": -0.14}, {"member": "a vacancy of O (built at O233), 3.6 Å into the amorphous SiO₂ from interface 1: O235, 5.0 Å from the defect's centre, with bonds to two Si", "HSE06": -0.09, "r²SCAN": -0.09, "PBEsol": -0.09}, {"member": "a vacancy of O (built at O235), 4.4 Å into the amorphous SiO₂ from interface 1: O243, 3.2 Å from the defect's centre, with bonds to two Si", "HSE06": 0.01, "r²SCAN": 0.0, "PBEsol": 0.0}], "agreement": {"margin": 0.1, "all methods": {"on_each_member's_sign": {"agree": 3, "disagree": 0, "too_close_to_tell": 3}, "on_each_pair's_order": {"agree": 10, "disagree": 0, "too_close_to_tell": 5}}, "r²SCAN against HSE06": {"on_each_member's_sign": {"agree": 3, "disagree": 0, "too_close_to_tell": 3}, "on_each_pair's_order": {"agree": 10, "disagree": 0, "too_close_to_tell": 5}, "mean_difference": 0.00833, "mean_absolute_difference_as_percent_of_the_mean_size": 8.2, "mean_absolute_difference_in_changes_between_members_as_percent_of_their_mean_size": 8.8}, "PBEsol against HSE06": {"on_each_member's_sign": {"agree": 3, "disagree": 0, "too_close_to_tell": 3}, "on_each_pair's_order": {"agree": 10, "disagree": 0, "too_close_to_tell": 5}, "mean_difference": 0.0167, "mean_absolute_difference_as_percent_of_the_mean_size": 14.1, "mean_absolute_difference_in_changes_between_members_as_percent_of_their_mean_size": 17.6}}}, {"quantity": "the change that the defect makes in an atom's O 1s binding energy, in eV, with the defect in charge +2", "methods_and_checks": ["XPS binding energies by ΔSCF in VASP 6.6.1, with plane waves to 420 eV and PAW potentials, in the screened hybrid HSE06, the meta-GGA r²SCAN and the GGA PBEsol, each self-consistent. A binding energy is the total energy with one core electron taken from one atom, less the ground state's, with the atoms held. The valence electrons relax about the hole. The hole is spherical and has no spin, and the other core electrons are frozen, so there are no multiplets, spin–orbit splittings, satellites or widths. The structures were relaxed beforehand in our DFT code's HSE06. The runs have the one k-point (¼, ¼, ¼). The electron leaves the cell, and the hole's periodic images are removed by this study's own solution of Komsa and Pasquarello's model, with the layers' calculated optical permittivities. That leaves a lone hole at its nearest interface, with the thick layer on each side going on for ever, and with any layer of under 8.5 Å between them as it is. No layer has free carriers. The defect has the lowest form that a search found near its site, from starts that were built by rule or proposed by learned potentials. It's named as it was built, and its bonds show what it became. Only a few of the added and near atoms have a hole. Most near ones were picked for a bond to an added atom or for the largest change of their potential in our DFT code, so they aren't typical. Each charge has the spin that a search for lower electronic states found in our DFT code, and keeps it with the hole. Of the charges that stayed at the defect, those given are up to three that HSE06 has lowest as the Fermi level crosses the gap of GaN, with the one at its top, and the neutral one of a bare O vacancy. None under −4 was tried, and those over +4 only for some impurities and added protons. The defect's own images are removed by that model too, with static permittivities, and its cell is lined up with the clean stack at the far atoms. Each binding energy is calculated as a difference from the same line in a gas, and put on an absolute scale by the measured O 1s at 539.9 eV in H₂O (as given in Huang, J. Chem. Theory Comput., 20, 7990, 2024). A shift uses no measured value. The valence edge of GaN is its bulk's, at the layer's middle in the clean stack, in each functional's own bands, and a crystal's includes spin–orbit coupling. Its distance from this cell's last filled level is our DFT code's, with r²SCAN's for PBEsol. A measurement from the Fermi level is higher by that level's height over the edge. Against measurements, this study's HSE06 values (r²SCAN's at metals) were off on average by 0.32 eV (28.4%) in 55 shifts of atoms at interfaces or defects (with the right sign in 50 of the 51 of 0.3 eV or more), 0.33 eV (12.1%) in 16 shifts between layers (with the right sign in 16 of the 16 of 0.3 eV or more) and 0.42 eV (42% of a typical shift of 1 eV) in 38 lines counted from another element's or from a metal's Fermi level. Our marks are 25% with nine right signs in ten for each of the first two groups, and 0.5 eV for the third. By those, the first misses. Without GeO₂'s values, whose miss led us to change Ge's PAW file, the first group was 0.29 eV (26.6%) off, and the first misses. 49 more measured values have no calculated one. A measured peak's assignment to a bonding is itself often inferred, and some were measured on another shell, as Ga's and Ge's 3d. Of the shifts in the first two groups, O's 12 were 0.50 eV (32.1%) off. As a test of the frozen core, HSE06's shifts between gas molecules were set against all-electron ΔSCF in PySCF: O 1s was, on average over 15 shifts, 0.02 eV (1%) off. Each value is one atom's, in one small model, and atoms of one bonding differ by a few tenths of an eV in a glass. The core is frozen but for the hole."], "members": [{"member": "a vacancy of O (built at O153), 0.7 Å into the amorphous SiO₂ from interface 1: O228, 2.9 Å from the defect's centre, with bonds to two Si", "HSE06": 2.22, "r²SCAN": 2.12, "PBEsol": 2.0}, {"member": "a vacancy of O (built at O153), 0.7 Å into the amorphous SiO₂ from interface 1: O238, 2.6 Å from the defect's centre, with bonds to one Ga and one Si", "HSE06": 2.38, "r²SCAN": 2.3, "PBEsol": 2.17}, {"member": "a vacancy of O (built at O241), 1.2 Å into the amorphous SiO₂ from interface 1: O245, 4.6 Å from the defect's centre, with bonds to three Si", "note": "With the defect in charge +2, Si204 lies 1.3 Å from its own site in the clean stack. Going by the potential at this atom in our DFT code's HSE06, a cell of twice the area would add +0.10 eV to its line.", "HSE06": 2.86, "r²SCAN": 2.78, "PBEsol": 2.65}, {"member": "a vacancy of O (built at O263), 2.5 Å into the amorphous SiO₂ from interface 1: O245, 2.4 Å from the defect's centre, with bonds to two Si", "note": "With the defect in charge +2, the stack's own bond Ga141–H155 has broken."}, {"member": "a vacancy of O (built at O233), 3.6 Å into the amorphous SiO₂ from interface 1: O235, 4.6 Å from the defect's centre, with bonds to three Si", "note": "With the defect in charge +2, Si180 lies 1.5 Å from its own site in the clean stack.", "HSE06": 3.0, "r²SCAN": 2.93}, {"member": "a vacancy of O (built at O235), 4.4 Å into the amorphous SiO₂ from interface 1: O243, 2.8 Å from the defect's centre, with bonds to three Si", "note": "With the defect in charge +2, the defect has rebonded, and left the site at which it was built; O221 has moved onto the site of O235; 4 bonds beyond the defect's own atoms have formed or broken, so the changes include a rearrangement of the stack."}]}, {"quantity": "the change that the defect makes in an atom's Si 2p binding energy, in eV, with the defect in charge 0", "methods_and_checks": ["XPS binding energies by ΔSCF in VASP 6.6.1, with plane waves to 420 eV and PAW potentials, in the screened hybrid HSE06, the meta-GGA r²SCAN and the GGA PBEsol, each self-consistent. A binding energy is the total energy with one core electron taken from one atom, less the ground state's, with the atoms held. The valence electrons relax about the hole. The hole is spherical and has no spin, and the other core electrons are frozen, so there are no multiplets, spin–orbit splittings, satellites or widths. The structures were relaxed beforehand in our DFT code's HSE06. The runs have the one k-point (¼, ¼, ¼). The electron leaves the cell, and the hole's periodic images are removed by this study's own solution of Komsa and Pasquarello's model, with the layers' calculated optical permittivities. That leaves a lone hole at its nearest interface, with the thick layer on each side going on for ever, and with any layer of under 8.5 Å between them as it is. No layer has free carriers. The defect has the lowest form that a search found near its site, from starts that were built by rule or proposed by learned potentials. It's named as it was built, and its bonds show what it became. Only a few of the added and near atoms have a hole. Most near ones were picked for a bond to an added atom or for the largest change of their potential in our DFT code, so they aren't typical. Each charge has the spin that a search for lower electronic states found in our DFT code, and keeps it with the hole. Of the charges that stayed at the defect, those given are up to three that HSE06 has lowest as the Fermi level crosses the gap of GaN, with the one at its top, and the neutral one of a bare O vacancy. None under −4 was tried, and those over +4 only for some impurities and added protons. The defect's own images are removed by that model too, with static permittivities, and its cell is lined up with the clean stack at the far atoms. Each binding energy is calculated as a difference from the same line in a gas, and put on an absolute scale by the measured Si 2p at 107.3 eV in SiH₄ (as given in Ozaki, arXiv:1607.05544, 2016). A shift uses no measured value. The valence edge of GaN is its bulk's, at the layer's middle in the clean stack, in each functional's own bands, and a crystal's includes spin–orbit coupling. Its distance from this cell's last filled level is our DFT code's, with r²SCAN's for PBEsol. A measurement from the Fermi level is higher by that level's height over the edge. Against measurements, this study's HSE06 values (r²SCAN's at metals) were off on average by 0.32 eV (28.4%) in 55 shifts of atoms at interfaces or defects (with the right sign in 50 of the 51 of 0.3 eV or more), 0.33 eV (12.1%) in 16 shifts between layers (with the right sign in 16 of the 16 of 0.3 eV or more) and 0.42 eV (42% of a typical shift of 1 eV) in 38 lines counted from another element's or from a metal's Fermi level. Our marks are 25% with nine right signs in ten for each of the first two groups, and 0.5 eV for the third. By those, the first misses. Without GeO₂'s values, whose miss led us to change Ge's PAW file, the first group was 0.29 eV (26.6%) off, and the first misses. 49 more measured values have no calculated one. A measured peak's assignment to a bonding is itself often inferred, and some were measured on another shell, as Ga's and Ge's 3d. Of the shifts in the first two groups, Si's 36 were 0.20 eV (10.8%) off. As a test of the frozen core, HSE06's shifts between gas molecules were set against all-electron ΔSCF in PySCF: Si 2p was, on average over 5 shifts, 0.26 eV (12%) too large. Each value is one atom's, in one small model, and atoms of one bonding differ by a few tenths of an eV in a glass. The core is frozen but for the hole."], "members": [{"member": "a vacancy of O (built at O153), 0.7 Å into the amorphous SiO₂ from interface 1: Si185, 1.7 Å from the defect's centre, with bonds to three O and one Ga", "HSE06": -0.87, "r²SCAN": -0.87, "PBEsol": -0.75}, {"member": "a vacancy of O (built at O241), 1.2 Å into the amorphous SiO₂ from interface 1: Si204, 1.5 Å from the defect's centre, with bonds to three O and one Ga", "HSE06": -0.4, "PBEsol": -0.32}, {"member": "a vacancy of O (built at O263), 2.5 Å into the amorphous SiO₂ from interface 1: Si178, 1.4 Å from the defect's centre, with bonds to three O and one Si", "HSE06": -0.57, "r²SCAN": -0.62, "PBEsol": -0.51}, {"member": "a vacancy of O (built at O263), 2.5 Å into the amorphous SiO₂ from interface 1: Si181, 1.4 Å from the defect's centre, with bonds to three O and one Si", "HSE06": -0.79, "r²SCAN": -0.83, "PBEsol": -0.72}, {"member": "a vacancy of O (built at O233), 3.6 Å into the amorphous SiO₂ from interface 1: Si180, 1.4 Å from the defect's centre, with bonds to three O", "HSE06": -0.84, "r²SCAN": -0.91, "PBEsol": -0.8}, {"member": "a vacancy of O (built at O233), 3.6 Å into the amorphous SiO₂ from interface 1: Si182, 1.4 Å from the defect's centre, with bonds to three O", "HSE06": -0.9, "r²SCAN": -0.97, "PBEsol": -0.87}, {"member": "a vacancy of O (built at O235), 4.4 Å into the amorphous SiO₂ from interface 1: Si203, 1.4 Å from the defect's centre, with bonds to three O and one Si", "HSE06": -0.67, "r²SCAN": -0.72, "PBEsol": -0.62}, {"member": "a vacancy of O (built at O235), 4.4 Å into the amorphous SiO₂ from interface 1: Si207, 1.4 Å from the defect's centre, with bonds to three O and one Si", "HSE06": -0.67, "r²SCAN": -0.72, "PBEsol": -0.63}]}, {"quantity": "the change that the defect makes in an atom's Si 2p binding energy, in eV, with the defect in charge +2", "methods_and_checks": ["XPS binding energies by ΔSCF in VASP 6.6.1, with plane waves to 420 eV and PAW potentials, in the screened hybrid HSE06, the meta-GGA r²SCAN and the GGA PBEsol, each self-consistent. A binding energy is the total energy with one core electron taken from one atom, less the ground state's, with the atoms held. The valence electrons relax about the hole. The hole is spherical and has no spin, and the other core electrons are frozen, so there are no multiplets, spin–orbit splittings, satellites or widths. The structures were relaxed beforehand in our DFT code's HSE06. The runs have the one k-point (¼, ¼, ¼). The electron leaves the cell, and the hole's periodic images are removed by this study's own solution of Komsa and Pasquarello's model, with the layers' calculated optical permittivities. That leaves a lone hole at its nearest interface, with the thick layer on each side going on for ever, and with any layer of under 8.5 Å between them as it is. No layer has free carriers. The defect has the lowest form that a search found near its site, from starts that were built by rule or proposed by learned potentials. It's named as it was built, and its bonds show what it became. Only a few of the added and near atoms have a hole. Most near ones were picked for a bond to an added atom or for the largest change of their potential in our DFT code, so they aren't typical. Each charge has the spin that a search for lower electronic states found in our DFT code, and keeps it with the hole. Of the charges that stayed at the defect, those given are up to three that HSE06 has lowest as the Fermi level crosses the gap of GaN, with the one at its top, and the neutral one of a bare O vacancy. None under −4 was tried, and those over +4 only for some impurities and added protons. The defect's own images are removed by that model too, with static permittivities, and its cell is lined up with the clean stack at the far atoms. Each binding energy is calculated as a difference from the same line in a gas, and put on an absolute scale by the measured Si 2p at 107.3 eV in SiH₄ (as given in Ozaki, arXiv:1607.05544, 2016). A shift uses no measured value. The valence edge of GaN is its bulk's, at the layer's middle in the clean stack, in each functional's own bands, and a crystal's includes spin–orbit coupling. Its distance from this cell's last filled level is our DFT code's, with r²SCAN's for PBEsol. A measurement from the Fermi level is higher by that level's height over the edge. Against measurements, this study's HSE06 values (r²SCAN's at metals) were off on average by 0.32 eV (28.4%) in 55 shifts of atoms at interfaces or defects (with the right sign in 50 of the 51 of 0.3 eV or more), 0.33 eV (12.1%) in 16 shifts between layers (with the right sign in 16 of the 16 of 0.3 eV or more) and 0.42 eV (42% of a typical shift of 1 eV) in 38 lines counted from another element's or from a metal's Fermi level. Our marks are 25% with nine right signs in ten for each of the first two groups, and 0.5 eV for the third. By those, the first misses. Without GeO₂'s values, whose miss led us to change Ge's PAW file, the first group was 0.29 eV (26.6%) off, and the first misses. 49 more measured values have no calculated one. A measured peak's assignment to a bonding is itself often inferred, and some were measured on another shell, as Ga's and Ge's 3d. Of the shifts in the first two groups, Si's 36 were 0.20 eV (10.8%) off. As a test of the frozen core, HSE06's shifts between gas molecules were set against all-electron ΔSCF in PySCF: Si 2p was, on average over 5 shifts, 0.26 eV (12%) too large. Each value is one atom's, in one small model, and atoms of one bonding differ by a few tenths of an eV in a glass. The core is frozen but for the hole."], "members": [{"member": "a vacancy of O (built at O153), 0.7 Å into the amorphous SiO₂ from interface 1: Si185, 2.4 Å from the defect's centre, with bonds to three O", "HSE06": 2.65, "r²SCAN": 2.45}, {"member": "a vacancy of O (built at O241), 1.2 Å into the amorphous SiO₂ from interface 1: Si204, 2.9 Å from the defect's centre, with bonds to four O", "note": "With the defect in charge +2, Si204 lies 1.3 Å from its own site in the clean stack.", "HSE06": 2.09, "r²SCAN": 2.01, "PBEsol": 1.91}, {"member": "a vacancy of O (built at O263), 2.5 Å into the amorphous SiO₂ from interface 1: Si178, 2.6 Å from the defect's centre, with bonds to three O and one H", "note": "With the defect in charge +2, the stack's own bond Ga141–H155 has broken.", "PBEsol": 0.4}, {"member": "a vacancy of O (built at O263), 2.5 Å into the amorphous SiO₂ from interface 1: Si181, 2.1 Å from the defect's centre, with bonds to three O", "note": "With the defect in charge +2, the stack's own bond Ga141–H155 has broken."}, {"member": "a vacancy of O (built at O233), 3.6 Å into the amorphous SiO₂ from interface 1: Si180, 3.2 Å from the defect's centre, with bonds to four O", "note": "With the defect in charge +2, Si180 lies 1.5 Å from its own site in the clean stack.", "HSE06": 2.13, "r²SCAN": 2.05, "PBEsol": 1.94}, {"member": "a vacancy of O (built at O233), 3.6 Å into the amorphous SiO₂ from interface 1: Si182, 2.8 Å from the defect's centre, with bonds to four O", "note": "With the defect in charge +2, Si180 lies 1.5 Å from its own site in the clean stack.", "HSE06": 2.0, "r²SCAN": 1.93, "PBEsol": 1.84}, {"member": "a vacancy of O (built at O235), 4.4 Å into the amorphous SiO₂ from interface 1: Si203, 1.5 Å from the defect's centre, with bonds to four O", "note": "With the defect in charge +2, the defect has rebonded, and left the site at which it was built; O221 has moved onto the site of O235; 4 bonds beyond the defect's own atoms have formed or broken, so the changes include a rearrangement of the stack."}, {"member": "a vacancy of O (built at O235), 4.4 Å into the amorphous SiO₂ from interface 1: Si207, 1.8 Å from the defect's centre, with bonds to four O", "note": "With the defect in charge +2, the defect has rebonded, and left the site at which it was built; O221 has moved onto the site of O235; 4 bonds beyond the defect's own atoms have formed or broken, so the changes include a rearrangement of the stack."}]}]}